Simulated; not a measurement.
{"material": "RhAs on GaAs(110)", "family": "metallic compounds on III–V and II–VI semiconductors", "design": {"semiconductor": "GaAs", "face": "(110)", "contact": "RhAs"}, "name": "RhAs on GaAs(110)", "semiconductor": "GaAs", "semiconductor_face": "(110)", "contact": "RhAs", "contact_structure": "relaxed from COD 9017395", "contact_space_group": "Pnma", "spin": "none, so any magnetic order is left out", "terminating_element": null, "segregated_element": null, "method": "Periodic cells of alternating semiconductor and contact, each with two interfaces and its own orientation of the contact, which takes the strain. The learned potential PET-MAD chose each cell's endings and arrangement. Our DFT code then relaxed all but the semiconductor's middle in r²SCAN (PAW, 480 eV). A barrier joins r²SCAN's Fermi level to the bulk's HSE06 band edges through the electrostatic potential in that middle, with spin–orbit coupling in the valence edge. It and the interface energy are means of the cell's two interfaces. The interface energy is against the bulk semiconductor and the strained contact, whose strain energy is the learned potential's, at the chemical potentials given, which are in the middle of any range that is left free, and against the pure element for any added atoms. That with no reservoir has each cell at the potentials that favour it least, of those that the two crystals allow. A relaxation has settled once its forces are under 0.12 eV/Å and the next step promises under 0.03 eV, or once they are under 0.35 eV/Å and two steps have gained under 0.03 eV.", "check_against_measurements": {"summary": "This method failed its comparison with measurements on such contacts. Against 47 published barriers of cleanly laid contacts on III–V crystals, nearly all pure metals and two on an antimony-covered face, it was 0.30 eV off (root mean square), and 0.19 eV too low on average. The difference between two contacts on one crystal was 0.22 eV off, which is worse than the 0.17 eV of predicting none, though the difference between two semiconductors under one metal did beat that. These compounds, the ordered alloys and interface energies are unchecked. So these values are this method's, and aren't known to be a real contact's.", "properties": {}}, "notes": ["arsenic's chemical potential is against its layers as r²SCAN relaxed them, which lie much further apart than in grey arsenic", "every interface is clean and at 0 K; the search lets the outer 3 to 4 Å of each crystal mix, which for a reactive metal can take up most or all of the contact, as that may be only 11 Å thick", "the search is short and can miss the lowest arrangement, and the barriers have no image lowering or band bending", "the k-mesh is shifted to leave out the zone's centre, so states at a band's very edge aren't sampled; a negative barrier means that the Fermi level lies in the band, and its size is rough", "VASP supplied the band edges' small steps from the k-mesh to the true extrema, and the spin–orbit shift"], "electron_barrier_eV": 0.58, "hole_barrier_eV": 0.65, "hse06_band_gap_eV": 1.23, "interface_energy_J_per_m2": 0.82, "interface_energy_with_no_reservoir_J_per_m2": 0.83, "values_are": "means over the cells", "cells_without_a_result": 0, "barrier_standard_error_eV": 0.08, "barrier_standard_error_is": "from the 0.14 eV by which such a contact's cells usually scatter", "chemical_potentials_against_the_elements_eV": {"Ga": -0.45, "As": -0.45, "Rh": -0.59}, "cells": [{"contact_face": "(111)", "contact_strains_percent": [4.0, -4.5], "area_angstrom2": 45.5, "formula": "As48Ga28Rh20", "electron_barrier_eV": 0.69, "hole_barrier_eV": 0.54, "interface_energy_J_per_m2": 0.67, "k_mesh": [4, 4, 1], "largest_force_eV_per_angstrom": 0.094, "relaxation_settled": true, "thickest_mixed_layer_angstrom": 0.0, "contact_atoms": 40, "contact_atoms_over_3.6_angstrom_from_the_semiconductors": 27, "structure_from_the_learned_potential": {"lattice_angstrom": [[4.01, 5.671, 0.0], [-4.01, 5.671, 0.0], [0.093, -1.743, 42.162]], "species": ["Rh", "Rh", "As", "As", "Rh", "As", "Rh", "As", "Rh", "Rh", "Ga", "As", "Ga", "As", "As", "Ga", "As", "Ga", "Ga", "Ga", "As", "As", "Ga", "As", "Ga", "As", "Ga", "As", "Ga", "As", "Ga", "As", "Ga", "As", "Ga", "As", "Ga", "As", "Ga", "As", "Ga", "As", "Ga", "As", "Ga", "As", "Ga", "As", "Ga", "As", "As", "As", "Ga", "Ga", "Ga", "Ga", "As", "As", "As", "Ga", "Ga", "As", "Ga", "As", "As", "Ga", "As", "As", "Rh", "As", "Rh", "As", "Rh", "Rh", "As", "Rh", "As", "As", "Rh", "As", "Rh", "Rh", "As", "Rh", "As", "As", "Rh", "As", "Rh", "Rh", "As", "Rh", "As", "As", "Rh", "As"], "cartesian_positions_angstrom": [[2.407, 6.954, -16.323], [-0.11, 3.763, -16.026], [-1.798, 5.727, -15.184], [0.675, 8.157, -14.898], [-1.773, 8.251, -14.877], [1.524, 5.084, -14.747], [-0.111, 10.732, -14.595], [-0.146, 1.965, -14.339], [-1.693, 3.817, -13.564], [-0.123, 6.268, -13.494], [-1.776, 8.512, -12.31], [0.181, 10.109, -12.166], [1.295, 7.759, -12.114], [0.148, 4.371, -12.014], [-1.94, 7.176, -10.128], [0.093, 11.418, -10.076], [1.984, 6.996, -9.939], [-0.052, 5.613, -9.907], [-1.984, 8.512, -8.052], [1.981, 8.51, -8.007], [0.013, 9.958, -8.063], [-0.017, 4.2, -7.954], [0.0, 0.0, -6.015], [-2.005, 7.088, -6.015], [0.0, 5.671, -6.015], [2.005, 7.088, -6.015], [2.005, 2.835, -4.01], [0.0, 9.924, -4.01], [-2.005, 2.835, -4.01], [0.0, 4.253, -4.01], [-4.01, 5.671, -2.005], [-2.005, 7.088, -2.005], [0.0, 5.671, -2.005], [2.005, 7.088, -2.005], [2.005, 2.835, 0.0], [0.0, 9.924, 0.0], [-2.005, 2.835, 0.0], [0.0, 4.253, 0.0], [0.0, 0.0, 2.005], [-2.005, 7.088, 2.005], [0.0, 5.671, 2.005], [2.005, 7.088, 2.005], [-2.005, 8.506, 4.01], [0.0, 9.924, 4.01], [-2.005, 2.835, 4.01], [0.0, 4.253, 4.01], [0.0, 0.0, 6.015], [-2.005, 7.088, 6.015], [0.0, 5.671, 6.015], [2.005, 7.088, 6.015], [-0.011, 4.234, 7.991], [0.006, 9.939, 8.047], [-1.997, 8.515, 8.014], [1.992, 8.491, 8.035], [-0.032, 5.652, 9.975], [0.024, 11.358, 10.073], [-1.99, 7.118, 10.027], [1.981, 7.05, 10.045], [-0.05, 4.157, 11.915], [-1.957, 8.598, 12.0], [1.94, 8.449, 12.07], [0.038, 9.991, 12.129], [-0.134, 5.672, 13.755], [-1.945, 7.277, 14.013], [1.995, 6.885, 14.031], [0.182, 11.313, 14.261], [-1.033, 5.075, 16.028], [1.242, 7.783, 16.222], [-1.184, 7.764, 16.401], [2.216, 4.46, 16.524], [0.576, 10.315, 16.582], [0.562, 1.421, 16.968], [-1.078, 3.184, 17.607], [0.524, 5.735, 17.79], [-1.243, 7.687, 18.816], [2.872, 4.564, 18.997], [-2.755, 4.448, 19.054], [1.997, 7.097, 19.27], [0.39, 1.444, 19.424], [0.446, 3.962, 19.526], [-1.216, 5.81, 20.372], [0.302, 8.316, 20.684], [2.638, 4.532, 21.506], [2.671, 7.069, 21.767], [-2.934, 6.984, 21.835], [-2.143, 3.986, 22.01], [0.252, 3.935, 22.056], [0.291, 6.456, 22.307], [-1.381, 8.356, 23.13], [0.166, 10.84, 23.408], [2.468, 7.074, 24.247], [-1.47, 3.936, 24.484], [0.922, 3.86, 24.526], [-2.309, 6.518, 24.777], [0.084, 6.465, 24.814], [0.152, 8.992, 25.052]]}, "structure_relaxed_in_r2scan": {"lattice_angstrom": [[4.01, 5.671, 0.0], [-4.01, 5.671, 0.0], [0.148, -1.803, 42.166]], "species": ["Rh", "Rh", "As", "As", "Rh", "As", "Rh", "As", "Rh", "Rh", "Ga", "As", "Ga", "As", "As", "Ga", "As", "Ga", "Ga", "Ga", "As", "As", "Ga", "As", "Ga", "As", "Ga", "As", "Ga", "As", "Ga", "As", "Ga", "As", "Ga", "As", "Ga", "As", "Ga", "As", "Ga", "As", "Ga", "As", "Ga", "As", "Ga", "As", "Ga", "As", "As", "As", "Ga", "Ga", "Ga", "Ga", "As", "As", "As", "Ga", "Ga", "As", "Ga", "As", "As", "Ga", "As", "As", "Rh", "As", "Rh", "As", "Rh", "Rh", "As", "Rh", "As", "As", "Rh", "As", "Rh", "Rh", "As", "Rh", "As", "As", "Rh", "As", "Rh", "Rh", "As", "Rh", "As", "As", "Rh", "As"], "cartesian_positions_angstrom": [[2.385, 6.972, -16.344], [-0.111, 3.758, -15.992], [-1.82, 5.747, -15.207], [0.698, 8.135, -14.885], [-1.748, 8.218, -14.867], [1.52, 5.083, -14.753], [-0.142, 10.733, -14.619], [-0.143, 1.946, -14.298], [-1.731, 3.834, -13.549], [-0.128, 6.239, -13.501], [-1.753, 8.454, -12.317], [0.18, 10.138, -12.208], [1.29, 7.708, -12.131], [0.136, 4.376, -11.995], [-1.946, 7.185, -10.105], [0.101, 11.405, -10.083], [1.993, 6.993, -9.929], [-0.056, 5.613, -9.893], [-1.98, 8.509, -8.044], [1.99, 8.506, -7.997], [0.019, 9.961, -8.067], [-0.01, 4.203, -7.944], [0.0, 0.0, -6.015], [-2.005, 7.088, -6.015], [0.0, 5.671, -6.015], [2.005, 7.088, -6.015], [2.005, 2.835, -4.01], [0.0, 9.924, -4.01], [-2.005, 2.835, -4.01], [0.0, 4.253, -4.01], [-4.01, 5.671, -2.005], [-2.005, 7.088, -2.005], [0.0, 5.671, -2.005], [2.005, 7.088, -2.005], [2.005, 2.835, 0.0], [0.0, 9.924, 0.0], [-2.005, 2.835, 0.0], [0.0, 4.253, 0.0], [0.0, 0.0, 2.005], [-2.005, 7.088, 2.005], [0.0, 5.671, 2.005], [2.005, 7.088, 2.005], [-2.005, 8.506, 4.01], [0.0, 9.924, 4.01], [-2.005, 2.835, 4.01], [0.0, 4.253, 4.01], [0.0, 0.0, 6.015], [-2.005, 7.088, 6.015], [0.0, 5.671, 6.015], [2.005, 7.088, 6.015], [-0.012, 4.24, 7.988], [0.0, 9.944, 8.046], [-2.002, 8.512, 8.01], [1.99, 8.491, 8.036], [-0.033, 5.657, 9.968], [0.019, 11.363, 10.068], [-1.995, 7.124, 10.019], [1.979, 7.064, 10.054], [-0.052, 4.169, 11.896], [-1.971, 8.591, 11.987], [1.931, 8.477, 12.065], [0.02, 9.999, 12.112], [-0.154, 5.691, 13.742], [-1.964, 7.283, 14.001], [1.981, 6.905, 14.015], [0.172, 11.306, 14.258], [-1.038, 5.065, 16.018], [1.248, 7.789, 16.208], [-1.163, 7.733, 16.396], [2.18, 4.452, 16.464], [0.524, 10.31, 16.573], [0.552, 1.432, 16.961], [-1.082, 3.221, 17.625], [0.489, 5.739, 17.839], [-1.248, 7.708, 18.797], [2.868, 4.579, 19.002], [-2.767, 4.458, 19.05], [1.985, 7.109, 19.247], [0.367, 1.472, 19.431], [0.466, 3.965, 19.544], [-1.217, 5.831, 20.34], [0.309, 8.292, 20.695], [2.658, 4.529, 21.495], [2.694, 7.058, 21.749], [-2.915, 6.952, 21.824], [-2.142, 3.983, 22.0], [0.243, 3.96, 22.056], [0.312, 6.455, 22.319], [-1.375, 8.336, 23.086], [0.195, 10.814, 23.428], [2.511, 7.045, 24.249], [-1.427, 3.891, 24.468], [0.956, 3.824, 24.525], [-2.29, 6.504, 24.776], [0.102, 6.483, 24.838], [0.174, 8.972, 25.038]]}}, {"contact_face": "(010)", "contact_strains_percent": [-0.1, -1.3], "area_angstrom2": 68.2, "formula": "As80Ga45Rh36", "electron_barrier_eV": 0.6, "hole_barrier_eV": 0.63, "interface_energy_J_per_m2": 0.9, "k_mesh": [6, 2, 1], "largest_force_eV_per_angstrom": 0.05, "relaxation_settled": true, "thickest_mixed_layer_angstrom": 0.3, "contact_atoms": 72, "contact_atoms_over_3.6_angstrom_from_the_semiconductors": 51, "structure_from_the_learned_potential": {"lattice_angstrom": [[0.0, 5.671, 0.0], [-12.029, 0.0, 0.0], [-2.366, 0.33, 46.49]], "species": ["Rh", "As", "As", "As", "As", "Rh", "Rh", "Rh", "As", "Rh", "Rh", "Rh", "As", "As", "As", "Ga", "As", "Ga", "As", "As", "Ga", "Ga", "As", "Ga", "As", "Ga", "As", "As", "As", "As", "Ga", "Ga", "Ga", "Ga", "Ga", "Ga", "As", "As", "As", "Ga", "As", "Ga", "As", "Ga", "As", "Ga", "As", "Ga", "As", "Ga", "As", "Ga", "As", "Ga", "As", "Ga", "As", "Ga", "As", "Ga", "As", "Ga", "As", "Ga", "As", "Ga", "As", "Ga", "As", "Ga", "As", "Ga", "As", "Ga", "As", "Ga", "As", "Ga", "As", "Ga", "As", "As", "As", "As", "Ga", "Ga", "Ga", "Ga", "Ga", "As", "Ga", "As", "As", "As", "As", "Ga", "Ga", "Ga", "As", "Ga", "As", "Ga", "Rh", "Ga", "As", "As", "As", "As", "Rh", "Rh", "Rh", "As", "Rh", "Rh", "As", "As", "Rh", "As", "Rh", "As", "Rh", "As", "As", "Rh", "Rh", "As", "As", "Rh", "Rh", "Rh", "Rh", "As", "As", "As", "As", "Rh", "Rh", "As", "As", "Rh", "Rh", "As", "As", "Rh", "Rh", "Rh", "Rh", "As", "As", "As", "As", "Rh", "Rh", "As", "As", "Rh", "Rh", "As", "As", "Rh", "Rh"], "cartesian_positions_angstrom": [[-6.525, 3.46, -17.878], [-8.849, 4.543, -17.821], [-4.814, 1.769, -17.801], [-10.817, 1.756, -17.738], [-2.921, 4.637, -17.739], [-1.14, 0.618, -17.726], [-7.077, 0.607, -17.759], [-0.517, 3.446, -17.624], [-2.104, 2.231, -16.101], [-4.268, 3.482, -16.05], [-9.436, 0.583, -16.024], [-10.012, 3.383, -15.981], [-11.759, 5.057, -15.975], [-7.63, 2.227, -15.912], [-6.186, 4.958, -15.889], [-8.311, 4.718, -14.49], [-5.468, 1.902, -14.443], [-3.96, 5.307, -14.295], [-10.47, 1.794, -14.124], [-2.181, 1.344, -13.843], [-0.155, 5.789, -13.704], [-5.934, 2.809, -12.154], [-7.96, 4.204, -12.121], [-9.914, 2.773, -11.982], [-4.037, 4.338, -12.01], [-2.073, 2.912, -11.929], [-11.988, 4.181, -11.931], [-6.016, 1.431, -10.099], [-10.02, 1.368, -10.007], [-2.007, 1.425, -9.986], [-7.998, 5.662, -10.08], [-4.02, 5.704, -9.993], [-0.017, 5.656, -9.976], [-6.021, 2.823, -8.045], [-10.004, 2.829, -8.02], [-2.008, 2.849, -7.996], [-8.008, 4.256, -8.053], [-4.019, 4.252, -8.019], [-12.02, 4.238, -7.994], [0.0, 0.0, -6.015], [-2.005, 1.418, -6.015], [-8.019, 0.0, -6.015], [-10.024, 1.418, -6.015], [-4.01, 0.0, -6.015], [-6.015, 1.418, -6.015], [-10.024, 2.835, -4.01], [0.0, 4.253, -4.01], [-6.015, 2.835, -4.01], [-8.019, 4.253, -4.01], [-2.005, 2.835, -4.01], [-4.01, 4.253, -4.01], [-8.019, 0.0, -2.005], [-10.024, 1.418, -2.005], [-4.01, 0.0, -2.005], [-6.015, 1.418, -2.005], [0.0, 0.0, -2.005], [-2.005, 1.418, -2.005], [-6.015, 2.835, 0.0], [-8.019, 4.253, 0.0], [-2.005, 2.835, 0.0], [-4.01, 4.253, 0.0], [-10.024, 2.835, 0.0], [-12.029, 4.253, 0.0], [-4.01, 0.0, 2.005], [-6.015, 1.418, 2.005], [0.0, 0.0, 2.005], [-2.005, 1.418, 2.005], [-8.019, 0.0, 2.005], [-10.024, 1.418, 2.005], [-2.005, 2.835, 4.01], [-4.01, 4.253, 4.01], [-10.024, 2.835, 4.01], [-12.029, 4.253, 4.01], [-6.015, 2.835, 4.01], [-8.019, 4.253, 4.01], [0.0, 0.0, 6.015], [-2.005, 1.418, 6.015], [-8.019, 0.0, 6.015], [-10.024, 1.418, 6.015], [-4.01, 0.0, 6.015], [-6.015, 1.418, 6.015], [-8.003, 4.233, 7.993], [-0.04, 4.25, 8.014], [-3.994, 4.26, 8.066], [-10.047, 2.882, 7.966], [-5.983, 2.83, 8.024], [-2.021, 2.793, 8.069], [-8.05, 5.741, 9.909], [-12.019, 5.646, 10.024], [-10.054, 1.421, 9.905], [-4.019, 5.646, 10.12], [-6.006, 1.406, 10.031], [-2.011, 1.394, 10.144], [-8.04, 4.31, 11.889], [-11.943, 4.184, 11.996], [-6.054, 2.869, 11.981], [-9.956, 2.71, 11.967], [-1.967, 2.892, 12.123], [-4.039, 4.236, 12.189], [-9.054, 0.719, 13.373], [-7.061, 2.108, 14.117], [-11.261, 5.013, 14.213], [-8.918, 3.956, 14.223], [-4.531, 5.056, 14.498], [-1.722, 2.229, 14.533], [-2.353, 5.4, 15.894], [-4.002, 2.572, 15.901], [-10.261, 2.699, 15.871], [-0.037, 0.984, 15.889], [-5.834, 0.946, 15.936], [-6.403, 3.765, 15.949], [-8.135, 5.431, 15.955], [-0.578, 3.777, 16.064], [-9.543, 0.993, 17.614], [-7.165, 2.111, 17.725], [-11.246, 4.942, 17.738], [-3.506, 0.942, 17.764], [-5.219, 4.878, 17.783], [-8.887, 3.814, 17.801], [-1.202, 2.052, 17.822], [-2.906, 3.781, 17.853], [-2.211, 5.51, 19.602], [-8.252, 5.54, 19.538], [-11.881, 0.941, 19.583], [-5.905, 0.941, 19.561], [-4.214, 2.672, 19.622], [-10.196, 2.676, 19.57], [-0.504, 3.777, 19.614], [-6.544, 3.781, 19.624], [-3.522, 0.952, 21.409], [-9.533, 0.967, 21.393], [-11.235, 4.896, 21.421], [-5.236, 4.902, 21.419], [-1.172, 2.062, 21.421], [-7.198, 2.062, 21.412], [-2.886, 3.787, 21.436], [-8.904, 3.802, 21.418], [-2.224, 5.505, 23.247], [-8.232, 5.509, 23.221], [-11.899, 0.94, 23.238], [-5.882, 0.944, 23.233], [-4.182, 2.679, 23.255], [-10.198, 2.672, 23.228], [-0.518, 3.775, 23.253], [-6.526, 3.779, 23.242], [-3.515, 0.968, 25.061], [-9.529, 0.945, 25.047], [-11.247, 4.899, 25.062], [-5.213, 4.91, 25.061], [-1.184, 2.048, 25.078], [-7.173, 2.052, 25.07], [-2.887, 3.804, 25.086], [-8.894, 3.78, 25.046], [-2.237, 5.498, 26.923], [-8.209, 5.512, 26.854], [-11.893, 0.928, 26.914], [-5.851, 0.936, 26.949], [-4.166, 2.696, 26.946], [-10.214, 2.666, 26.848], [-0.541, 3.765, 26.876], [-6.511, 3.778, 26.852]]}, "structure_relaxed_in_r2scan": {"lattice_angstrom": [[0.0, 5.671, 0.0], [-12.029, 0.0, 0.0], [-2.315, 0.341, 46.425]], "species": ["Rh", "As", "As", "As", "As", "Rh", "Rh", "Rh", "As", "Rh", "Rh", "Rh", "As", "As", "As", "Ga", "As", "Ga", "As", "As", "Ga", "Ga", "As", "Ga", "As", "Ga", "As", "As", "As", "As", "Ga", "Ga", "Ga", "Ga", "Ga", "Ga", "As", "As", "As", "Ga", "As", "Ga", "As", "Ga", "As", "Ga", "As", "Ga", "As", "Ga", "As", "Ga", "As", "Ga", "As", "Ga", "As", "Ga", "As", "Ga", "As", "Ga", "As", "Ga", "As", "Ga", "As", "Ga", "As", "Ga", "As", "Ga", "As", "Ga", "As", "Ga", "As", "Ga", "As", "Ga", "As", "As", "As", "As", "Ga", "Ga", "Ga", "Ga", "Ga", "As", "Ga", "As", "As", "As", "As", "Ga", "Ga", "Ga", "As", "Ga", "As", "Ga", "Rh", "Ga", "As", "As", "As", "As", "Rh", "Rh", "Rh", "As", "Rh", "Rh", "As", "As", "Rh", "As", "Rh", "As", "Rh", "As", "As", "Rh", "Rh", "As", "As", "Rh", "Rh", "Rh", "Rh", "As", "As", "As", "As", "Rh", "Rh", "As", "As", "Rh", "Rh", "As", "As", "Rh", "Rh", "Rh", "Rh", "As", "As", "As", "As", "Rh", "Rh", "As", "As", "Rh", "Rh", "As", "As", "Rh", "Rh"], "cartesian_positions_angstrom": [[-6.552, 3.436, -17.86], [-8.9, 4.509, -17.793], [-4.853, 1.719, -17.761], [-10.865, 1.724, -17.716], [-2.961, 4.634, -17.711], [-1.193, 0.609, -17.753], [-7.184, 0.584, -17.798], [-0.571, 3.42, -17.634], [-2.128, 2.238, -16.076], [-4.274, 3.504, -16.028], [-9.472, 0.601, -16.018], [-10.101, 3.398, -15.977], [-11.789, 5.09, -15.99], [-7.641, 2.235, -15.856], [-6.23, 4.95, -15.878], [-8.371, 4.692, -14.499], [-5.444, 1.835, -14.409], [-3.971, 5.344, -14.251], [-10.415, 1.842, -14.096], [-2.132, 1.34, -13.828], [-0.085, 5.829, -13.698], [-5.944, 2.797, -12.158], [-7.945, 4.243, -12.104], [-9.88, 2.795, -11.948], [-4.03, 4.325, -11.992], [-2.055, 2.919, -11.938], [-11.968, 4.188, -11.941], [-6.001, 1.445, -10.081], [-10.007, 1.374, -9.987], [-1.995, 1.43, -9.99], [-7.978, 5.675, -10.071], [-4.01, 5.71, -9.994], [-0.004, 5.661, -9.985], [-6.013, 2.831, -8.04], [-9.998, 2.835, -8.014], [-2.0, 2.849, -7.998], [-8.001, 4.262, -8.047], [-4.011, 4.256, -8.017], [-12.014, 4.242, -7.996], [0.0, 0.0, -6.015], [-2.005, 1.418, -6.015], [-8.019, 0.0, -6.015], [-10.024, 1.418, -6.015], [-4.01, 0.0, -6.015], [-6.015, 1.418, -6.015], [-10.024, 2.835, -4.01], [0.0, 4.253, -4.01], [-6.015, 2.835, -4.01], [-8.019, 4.253, -4.01], [-2.005, 2.835, -4.01], [-4.01, 4.253, -4.01], [-8.019, 0.0, -2.005], [-10.024, 1.418, -2.005], [-4.01, 0.0, -2.005], [-6.015, 1.418, -2.005], [0.0, 0.0, -2.005], [-2.005, 1.418, -2.005], [-6.015, 2.835, 0.0], [-8.019, 4.253, 0.0], [-2.005, 2.835, 0.0], [-4.01, 4.253, 0.0], [-10.024, 2.835, 0.0], [-12.029, 4.253, 0.0], [-4.01, 0.0, 2.005], [-6.015, 1.418, 2.005], [0.0, 0.0, 2.005], [-2.005, 1.418, 2.005], [-8.019, 0.0, 2.005], [-10.024, 1.418, 2.005], [-2.005, 2.835, 4.01], [-4.01, 4.253, 4.01], [-10.024, 2.835, 4.01], [-12.029, 4.253, 4.01], [-6.015, 2.835, 4.01], [-8.019, 4.253, 4.01], [0.0, 0.0, 6.015], [-2.005, 1.418, 6.015], [-8.019, 0.0, 6.015], [-10.024, 1.418, 6.015], [-4.01, 0.0, 6.015], [-6.015, 1.418, 6.015], [-8.004, 4.236, 7.999], [-0.035, 4.255, 8.014], [-3.994, 4.26, 8.06], [-10.048, 2.881, 7.97], [-5.984, 2.831, 8.023], [-2.016, 2.798, 8.067], [-8.054, 5.747, 9.922], [-12.017, 5.638, 10.041], [-10.057, 1.429, 9.91], [-4.016, 5.642, 10.114], [-6.003, 1.41, 10.026], [-2.005, 1.39, 10.127], [-8.045, 4.324, 11.903], [-11.963, 4.177, 12.022], [-6.043, 2.893, 11.979], [-9.973, 2.693, 12.007], [-1.972, 2.844, 12.132], [-4.021, 4.248, 12.18], [-9.037, 0.748, 13.426], [-7.0, 2.076, 14.112], [-11.258, 5.051, 14.218], [-8.891, 3.937, 14.214], [-4.585, 5.002, 14.522], [-1.684, 2.18, 14.55], [-2.36, 5.415, 15.848], [-3.987, 2.586, 15.851], [-10.264, 2.746, 15.872], [0.032, 1.022, 15.928], [-5.8, 0.946, 15.977], [-6.471, 3.76, 15.97], [-8.154, 5.477, 15.938], [-0.564, 3.806, 16.073], [-9.57, 1.006, 17.685], [-7.178, 2.098, 17.718], [-11.236, 4.94, 17.73], [-3.514, 0.93, 17.768], [-5.227, 4.85, 17.757], [-8.907, 3.814, 17.816], [-1.206, 2.038, 17.833], [-2.91, 3.785, 17.858], [-2.226, 5.521, 19.592], [-8.247, 5.537, 19.536], [-11.896, 0.948, 19.626], [-5.895, 0.926, 19.568], [-4.216, 2.663, 19.596], [-10.204, 2.673, 19.565], [-0.524, 3.791, 19.578], [-6.557, 3.764, 19.594], [-3.542, 0.917, 21.4], [-9.548, 0.934, 21.376], [-11.25, 4.87, 21.406], [-5.254, 4.888, 21.397], [-1.172, 2.061, 21.419], [-7.191, 2.039, 21.397], [-2.883, 3.754, 21.403], [-8.898, 3.769, 21.401], [-2.233, 5.513, 23.22], [-8.242, 5.506, 23.199], [-11.888, 0.955, 23.215], [-5.867, 0.953, 23.228], [-4.183, 2.685, 23.23], [-10.193, 2.675, 23.212], [-0.547, 3.793, 23.236], [-6.552, 3.788, 23.214], [-3.527, 0.942, 25.029], [-9.541, 0.928, 24.998], [-11.246, 4.885, 25.026], [-5.226, 4.893, 25.027], [-1.186, 2.03, 25.04], [-7.174, 2.047, 25.039], [-2.882, 3.777, 25.07], [-8.886, 3.763, 25.031], [-2.228, 5.506, 26.875], [-8.213, 5.525, 26.826], [-11.899, 0.926, 26.839], [-5.848, 0.942, 26.881], [-4.186, 2.714, 26.907], [-10.203, 2.655, 26.836], [-0.544, 3.763, 26.823], [-6.52, 3.793, 26.828]]}}, {"contact_face": "(101)", "contact_strains_percent": [4.7, -3.7], "area_angstrom2": 90.9, "formula": "As108Ga60Rh48", "electron_barrier_eV": 0.45, "hole_barrier_eV": 0.77, "interface_energy_J_per_m2": 0.87, "k_mesh": [4, 2, 1], "largest_force_eV_per_angstrom": 0.092, "relaxation_settled": true, "thickest_mixed_layer_angstrom": 0.0, "contact_atoms": 96, "contact_atoms_over_3.6_angstrom_from_the_semiconductors": 68, "structure_from_the_learned_potential": {"lattice_angstrom": [[8.019, 0.0, 0.0], [0.0, 11.341, 0.0], [-1.322, 1.892, 46.944]], "species": ["Rh", "Rh", "Rh", "As", "Rh", "As", "Rh", "Rh", "As", "As", "As", "As", "As", "As", "As", "Rh", "Rh", "As", "Rh", "As", "Rh", "Rh", "Rh", "As", "Ga", "As", "Ga", "Ga", "As", "As", "Ga", "As", "As", "Ga", "Ga", "As", "Ga", "Ga", "As", "As", "As", "As", "Ga", "As", "As", "Ga", "Ga", "Ga", "Ga", "Ga", "Ga", "Ga", "As", "As", "As", "As", "Ga", "As", "Ga", "As", "Ga", "As", "Ga", "As", "Ga", "As", "Ga", "As", "Ga", "As", "Ga", "As", "Ga", "As", "Ga", "As", "Ga", "As", "Ga", "As", "Ga", "As", "Ga", "As", "Ga", "As", "Ga", "As", "Ga", "As", "Ga", "As", "Ga", "As", "Ga", "As", "Ga", "As", "Ga", "As", "Ga", "As", "Ga", "As", "Ga", "As", "Ga", "As", "Ga", "As", "Ga", "As", "As", "As", "As", "As", "Ga", "Ga", "Ga", "Ga", "Ga", "Ga", "Ga", "As", "As", "Ga", "As", "As", "As", "As", "Ga", "Ga", "As", "Ga", "Ga", "As", "As", "Ga", "As", "As", "Ga", "Ga", "As", "Ga", "As", "Rh", "Rh", "Rh", "As", "Rh", "As", "Rh", "Rh", "As", "As", "As", "As", "As", "As", "As", "Rh", "As", "Rh", "Rh", "As", "Rh", "Rh", "Rh", "Rh", "Rh", "Rh", "Rh", "Rh", "Rh", "As", "As", "As", "As", "As", "As", "As", "As", "As", "As", "As", "As", "Rh", "Rh", "Rh", "Rh", "Rh", "Rh", "Rh", "Rh", "Rh", "Rh", "Rh", "Rh", "As", "As", "As", "As", "As", "As", "As", "As", "As", "As", "As", "As", "Rh", "Rh", "Rh", "Rh", "Rh", "Rh"], "cartesian_positions_angstrom": [[3.873, 2.436, -18.67], [3.88, 10.029, -18.62], [7.802, 8.14, -18.617], [1.431, 2.478, -18.551], [7.79, 0.576, -18.554], [1.435, 10.0, -18.514], [3.899, 6.235, -18.484], [7.799, 4.417, -18.459], [1.461, 6.307, -18.395], [6.258, 2.498, -17.79], [6.264, 10.068, -17.756], [6.279, 6.268, -17.599], [4.045, 0.575, -16.858], [4.027, 4.328, -16.691], [4.033, 8.2, -16.639], [2.413, 2.451, -16.307], [2.439, 10.065, -16.254], [0.82, 0.606, -16.21], [2.476, 6.247, -16.105], [0.821, 4.285, -16.128], [6.484, 8.29, -16.075], [6.405, 0.726, -16.038], [6.377, 4.109, -15.924], [0.894, 8.264, -15.787], [6.997, 10.217, -14.556], [5.708, 2.323, -14.337], [4.037, 5.693, -14.168], [3.28, 10.839, -14.131], [3.206, 1.946, -14.073], [5.968, 7.124, -14.002], [7.626, 5.352, -13.943], [1.6, 6.858, -13.866], [7.992, 9.941, -12.221], [1.966, 8.479, -12.001], [2.254, 2.919, -12.001], [4.009, 9.826, -12.025], [6.039, 2.88, -11.96], [6.061, 8.439, -11.941], [4.122, 4.464, -11.989], [0.094, 4.112, -11.936], [2.021, 1.408, -10.08], [5.957, 1.372, -10.056], [7.997, 11.363, -10.16], [1.975, 7.099, -9.978], [6.07, 7.08, -9.939], [3.967, 11.285, -10.038], [0.03, 5.618, -9.99], [4.025, 5.772, -9.957], [6.002, 2.815, -8.03], [2.01, 2.81, -8.031], [1.988, 8.53, -7.993], [6.056, 8.538, -7.984], [0.013, 9.981, -8.077], [4.005, 4.25, -8.03], [4.016, 9.908, -8.014], [8.02, 4.214, -7.999], [0.0, 0.0, -6.015], [6.015, 7.088, -6.015], [0.0, 5.671, -6.015], [6.015, 1.418, -6.015], [4.01, 0.0, -6.015], [2.005, 7.088, -6.015], [4.01, 5.671, -6.015], [2.005, 1.418, -6.015], [2.005, 2.835, -4.01], [0.0, 9.924, -4.01], [2.005, 8.506, -4.01], [0.0, 4.253, -4.01], [6.015, 2.835, -4.01], [4.01, 9.924, -4.01], [6.015, 8.506, -4.01], [4.01, 4.253, -4.01], [4.01, 5.671, -2.005], [2.005, 1.418, -2.005], [4.01, 11.341, -2.005], [2.005, 7.088, -2.005], [8.019, 5.671, -2.005], [6.015, 1.418, -2.005], [8.019, 11.341, -2.005], [6.015, 7.088, -2.005], [6.015, 8.506, 0.0], [4.01, 4.253, 0.0], [6.015, 2.835, 0.0], [4.01, 9.924, 0.0], [2.005, 8.506, 0.0], [0.0, 4.253, 0.0], [2.005, 2.835, 0.0], [0.0, 9.924, 0.0], [0.0, 0.0, 2.005], [6.015, 7.088, 2.005], [0.0, 5.671, 2.005], [6.015, 1.418, 2.005], [4.01, 0.0, 2.005], [2.005, 7.088, 2.005], [4.01, 5.671, 2.005], [2.005, 1.418, 2.005], [2.005, 2.835, 4.01], [0.0, 9.924, 4.01], [2.005, 8.506, 4.01], [0.0, 4.253, 4.01], [6.015, 2.835, 4.01], [4.01, 9.924, 4.01], [6.015, 8.506, 4.01], [4.01, 4.253, 4.01], [4.01, 5.671, 6.015], [2.005, 1.418, 6.015], [4.01, 0.0, 6.015], [2.005, 7.088, 6.015], [0.0, 5.671, 6.015], [6.015, 1.418, 6.015], [0.0, 0.0, 6.015], [6.015, 7.088, 6.015], [4.011, 4.214, 7.999], [8.013, 9.907, 8.014], [0.006, 4.249, 8.03], [3.997, 9.979, 8.076], [5.974, 8.537, 7.984], [2.022, 8.529, 7.993], [2.001, 2.809, 8.03], [6.028, 2.815, 8.03], [8.003, 5.771, 9.957], [3.982, 5.617, 9.989], [0.041, 11.286, 10.036], [5.96, 7.081, 9.94], [2.035, 7.097, 9.977], [4.033, 11.36, 10.158], [6.071, 1.374, 10.059], [1.99, 1.406, 10.079], [3.915, 4.11, 11.937], [7.906, 4.463, 11.99], [5.976, 8.435, 11.946], [5.988, 2.88, 11.966], [0.005, 9.827, 12.026], [1.754, 2.919, 11.998], [2.05, 8.483, 11.994], [4.045, 9.938, 12.222], [2.4, 6.862, 13.864], [4.385, 5.352, 13.944], [6.06, 7.112, 14.006], [0.808, 1.95, 14.072], [0.747, 10.842, 14.126], [7.998, 5.691, 14.166], [6.323, 2.325, 14.342], [5.044, 10.214, 14.559], [3.115, 8.266, 15.789], [5.656, 4.112, 15.935], [5.623, 0.727, 16.038], [5.544, 8.285, 16.076], [3.187, 4.291, 16.13], [1.536, 6.259, 16.111], [3.19, 0.605, 16.212], [1.573, 10.067, 16.253], [1.6, 2.454, 16.309], [7.992, 8.204, 16.641], [8.006, 4.331, 16.683], [7.98, 0.575, 16.854], [5.752, 6.264, 17.601], [5.764, 10.067, 17.754], [5.773, 2.497, 17.788], [2.548, 6.307, 18.397], [4.231, 4.42, 18.465], [2.575, 9.999, 18.511], [0.111, 6.231, 18.488], [4.24, 0.577, 18.555], [2.58, 2.477, 18.55], [4.225, 8.138, 18.622], [0.13, 10.024, 18.62], [0.138, 2.43, 18.669], [1.945, 0.547, 20.196], [1.937, 4.389, 20.149], [1.882, 8.122, 20.179], [5.869, 2.515, 20.232], [5.884, 6.235, 20.147], [5.88, 10.055, 20.231], [7.544, 0.585, 20.227], [7.547, 4.387, 20.169], [7.506, 8.121, 20.154], [4.329, 0.583, 21.018], [4.322, 4.391, 20.96], [4.328, 8.138, 20.994], [2.08, 2.483, 21.845], [2.077, 6.258, 21.853], [2.074, 10.007, 21.862], [6.895, 2.484, 22.585], [6.891, 6.254, 22.559], [6.892, 10.024, 22.584], [0.518, 0.588, 22.656], [0.523, 4.369, 22.642], [0.501, 8.136, 22.667], [4.484, 2.49, 22.677], [4.494, 6.261, 22.668], [4.482, 10.028, 22.69], [6.224, 0.579, 24.256], [6.232, 4.386, 24.261], [6.206, 8.143, 24.287], [2.177, 2.485, 24.286], [2.174, 6.254, 24.301], [2.181, 10.031, 24.299], [3.813, 0.579, 24.355], [3.819, 4.375, 24.355], [3.812, 8.139, 24.392], [0.612, 0.565, 25.09], [0.61, 4.379, 25.088], [0.608, 8.148, 25.098], [6.379, 2.474, 25.923], [6.386, 6.278, 25.984], [6.375, 10.023, 25.953], [3.164, 2.477, 26.714], [3.161, 6.277, 26.771], [3.198, 10.012, 26.786], [4.828, 0.601, 26.716], [4.842, 4.399, 26.713], [4.824, 8.122, 26.807], [0.743, 2.449, 26.748], [0.752, 6.286, 26.796], [0.798, 10.014, 26.774]]}, "structure_relaxed_in_r2scan": {"lattice_angstrom": [[8.019, 0.0, 0.0], [0.0, 11.341, 0.0], [-1.28, 1.905, 46.958]], "species": ["Rh", "Rh", "Rh", "As", "Rh", "As", "Rh", "Rh", "As", "As", "As", "As", "As", "As", "As", "Rh", "Rh", "As", "Rh", "As", "Rh", "Rh", "Rh", "As", "Ga", "As", "Ga", "Ga", "As", "As", "Ga", "As", "As", "Ga", "Ga", "As", "Ga", "Ga", "As", "As", "As", "As", "Ga", "As", "As", "Ga", "Ga", "Ga", "Ga", "Ga", "Ga", "Ga", "As", "As", "As", "As", "Ga", "As", "Ga", "As", "Ga", "As", "Ga", "As", "Ga", "As", "Ga", "As", "Ga", "As", "Ga", "As", "Ga", "As", "Ga", "As", "Ga", "As", "Ga", "As", "Ga", "As", "Ga", "As", "Ga", "As", "Ga", "As", "Ga", "As", "Ga", "As", "Ga", "As", "Ga", "As", "Ga", "As", "Ga", "As", "Ga", "As", "Ga", "As", "Ga", "As", "Ga", "As", "Ga", "As", "Ga", "As", "As", "As", "As", "As", "Ga", "Ga", "Ga", "Ga", "Ga", "Ga", "Ga", "As", "As", "Ga", "As", "As", "As", "As", "Ga", "Ga", "As", "Ga", "Ga", "As", "As", "Ga", "As", "As", "Ga", "Ga", "As", "Ga", "As", "Rh", "Rh", "Rh", "As", "Rh", "As", "Rh", "Rh", "As", "As", "As", "As", "As", "As", "As", "Rh", "As", "Rh", "Rh", "As", "Rh", "Rh", "Rh", "Rh", "Rh", "Rh", "Rh", "Rh", "Rh", "As", "As", "As", "As", "As", "As", "As", "As", "As", "As", "As", "As", "Rh", "Rh", "Rh", "Rh", "Rh", "Rh", "Rh", "Rh", "Rh", "Rh", "Rh", "Rh", "As", "As", "As", "As", "As", "As", "As", "As", "As", "As", "As", "As", "Rh", "Rh", "Rh", "Rh", "Rh", "Rh"], "cartesian_positions_angstrom": [[3.855, 2.373, -18.681], [3.836, 10.01, -18.624], [7.761, 8.142, -18.673], [1.406, 2.473, -18.543], [7.756, 0.597, -18.571], [1.382, 9.983, -18.478], [3.84, 6.194, -18.496], [7.773, 4.422, -18.533], [1.415, 6.313, -18.39], [6.222, 2.495, -17.798], [6.233, 10.036, -17.761], [6.253, 6.256, -17.588], [4.018, 0.558, -16.842], [4.02, 4.358, -16.639], [4.044, 8.222, -16.616], [2.428, 2.466, -16.323], [2.439, 10.047, -16.248], [0.812, 0.604, -16.212], [2.471, 6.275, -16.105], [0.818, 4.311, -16.142], [6.512, 8.308, -16.051], [6.385, 0.653, -16.08], [6.388, 4.124, -15.968], [0.915, 8.25, -15.716], [7.067, 10.229, -14.55], [5.715, 2.314, -14.375], [4.026, 5.718, -14.174], [3.377, 10.814, -14.176], [3.221, 1.936, -14.092], [5.97, 7.13, -13.985], [7.624, 5.353, -13.958], [1.588, 6.868, -13.824], [7.985, 9.945, -12.182], [1.978, 8.497, -11.979], [2.256, 2.914, -12.028], [4.03, 9.837, -12.018], [6.037, 2.876, -11.986], [6.059, 8.432, -11.934], [4.116, 4.469, -11.994], [0.089, 4.116, -11.933], [2.03, 1.417, -10.079], [5.962, 1.388, -10.055], [8.003, 11.379, -10.145], [1.983, 7.106, -9.968], [6.082, 7.082, -9.93], [3.98, 11.293, -10.036], [0.04, 5.62, -9.992], [4.035, 5.777, -9.958], [6.005, 2.82, -8.037], [2.011, 2.81, -8.039], [1.993, 8.536, -7.993], [6.062, 8.544, -7.986], [0.018, 9.986, -8.068], [4.006, 4.252, -8.028], [4.022, 9.912, -8.011], [8.024, 4.217, -7.996], [0.0, 0.0, -6.015], [6.015, 7.088, -6.015], [0.0, 5.671, -6.015], [6.015, 1.418, -6.015], [4.01, 0.0, -6.015], [2.005, 7.088, -6.015], [4.01, 5.671, -6.015], [2.005, 1.418, -6.015], [2.005, 2.835, -4.01], [0.0, 9.924, -4.01], [2.005, 8.506, -4.01], [0.0, 4.253, -4.01], [6.015, 2.835, -4.01], [4.01, 9.924, -4.01], [6.015, 8.506, -4.01], [4.01, 4.253, -4.01], [4.01, 5.671, -2.005], [2.005, 1.418, -2.005], [4.01, 11.341, -2.005], [2.005, 7.088, -2.005], [8.019, 5.671, -2.005], [6.015, 1.418, -2.005], [8.019, 11.341, -2.005], [6.015, 7.088, -2.005], [6.015, 8.506, 0.0], [4.01, 4.253, 0.0], [6.015, 2.835, 0.0], [4.01, 9.924, 0.0], [2.005, 8.506, 0.0], [0.0, 4.253, 0.0], [2.005, 2.835, 0.0], [0.0, 9.924, 0.0], [0.0, 0.0, 2.005], [6.015, 7.088, 2.005], [0.0, 5.671, 2.005], [6.015, 1.418, 2.005], [4.01, 0.0, 2.005], [2.005, 7.088, 2.005], [4.01, 5.671, 2.005], [2.005, 1.418, 2.005], [2.005, 2.835, 4.01], [0.0, 9.924, 4.01], [2.005, 8.506, 4.01], [0.0, 4.253, 4.01], [6.015, 2.835, 4.01], [4.01, 9.924, 4.01], [6.015, 8.506, 4.01], [4.01, 4.253, 4.01], [4.01, 5.671, 6.015], [2.005, 1.418, 6.015], [4.01, 0.0, 6.015], [2.005, 7.088, 6.015], [0.0, 5.671, 6.015], [6.015, 1.418, 6.015], [0.0, 0.0, 6.015], [6.015, 7.088, 6.015], [4.004, 4.217, 7.996], [8.006, 9.912, 8.011], [0.003, 4.251, 8.027], [3.99, 9.986, 8.067], [5.966, 8.544, 7.985], [2.014, 8.537, 7.992], [1.997, 2.81, 8.039], [6.023, 2.821, 8.036], [7.99, 5.777, 9.957], [3.967, 5.62, 9.991], [0.026, 11.294, 10.035], [5.943, 7.082, 9.928], [2.023, 7.105, 9.966], [4.023, 11.38, 10.143], [6.063, 1.389, 10.054], [1.976, 1.418, 10.079], [3.914, 4.115, 11.931], [7.905, 4.47, 11.993], [5.967, 8.431, 11.932], [5.986, 2.876, 11.984], [-0.024, 9.836, 12.016], [1.746, 2.915, 12.026], [2.028, 8.498, 11.976], [4.042, 9.944, 12.178], [2.41, 6.868, 13.823], [4.392, 5.355, 13.955], [6.048, 7.13, 13.984], [0.778, 1.939, 14.09], [0.621, 10.818, 14.175], [7.988, 5.714, 14.177], [6.303, 2.317, 14.374], [4.956, 10.232, 14.545], [3.083, 8.255, 15.712], [5.632, 4.132, 15.962], [5.632, 0.655, 16.077], [5.503, 8.312, 16.048], [3.18, 4.317, 16.139], [1.526, 6.283, 16.102], [3.183, 0.607, 16.208], [1.556, 10.049, 16.247], [1.57, 2.472, 16.319], [7.971, 8.225, 16.616], [7.997, 4.364, 16.64], [7.999, 0.564, 16.839], [5.759, 6.262, 17.586], [5.779, 10.041, 17.757], [5.79, 2.5, 17.793], [2.577, 6.318, 18.389], [4.238, 4.424, 18.527], [2.611, 9.99, 18.476], [0.153, 6.202, 18.493], [4.253, 0.603, 18.568], [2.585, 2.478, 18.54], [4.248, 8.147, 18.672], [0.156, 10.018, 18.621], [0.135, 2.38, 18.677], [1.966, 0.523, 20.203], [1.946, 4.343, 20.173], [1.893, 8.108, 20.201], [5.896, 2.51, 20.234], [5.913, 6.241, 20.14], [5.908, 10.066, 20.223], [7.561, 0.573, 20.242], [7.563, 4.383, 20.148], [7.528, 8.122, 20.127], [4.34, 0.583, 21.028], [4.334, 4.386, 20.989], [4.345, 8.13, 21.03], [2.091, 2.471, 21.843], [2.087, 6.246, 21.84], [2.091, 9.993, 21.856], [6.913, 2.483, 22.59], [6.911, 6.245, 22.549], [6.915, 10.014, 22.58], [0.52, 0.578, 22.67], [0.526, 4.362, 22.67], [0.509, 8.132, 22.684], [4.507, 2.489, 22.676], [4.52, 6.244, 22.67], [4.513, 10.034, 22.686], [6.215, 0.586, 24.269], [6.212, 4.377, 24.272], [6.193, 8.135, 24.288], [2.182, 2.469, 24.28], [2.174, 6.255, 24.281], [2.191, 10.024, 24.276], [3.809, 0.57, 24.37], [3.808, 4.376, 24.362], [3.804, 8.131, 24.411], [0.61, 0.551, 25.105], [0.61, 4.364, 25.103], [0.61, 8.134, 25.116], [6.383, 2.482, 25.926], [6.388, 6.274, 25.963], [6.377, 10.021, 25.929], [3.163, 2.471, 26.712], [3.159, 6.278, 26.808], [3.196, 10.018, 26.826], [4.816, 0.623, 26.728], [4.829, 4.406, 26.72], [4.81, 8.139, 26.812], [0.74, 2.418, 26.753], [0.757, 6.238, 26.781], [0.811, 10.0, 26.752]]}}], "notes_on_the_results": {"notes": ["the search could add or remove atoms at the chemical potentials given, as if from a reservoir, and the interface energy includes what that gained; had the two crystals been their only source, with pure elements left over, the same cells would give 0.83 J/m², or less if those elements reacted in turn", "the calculated gap is 0.2 to 0.4 eV narrower than the measured one"]}, "run_times": ["structure search with the learned potential PET-MAD, 4 runs (96 to 216 atoms): 463 to 1,044 s each on 16 vCPUs (AMD EPYC, Intel Xeon).", "r²SCAN relaxation in our DFT code, 2 runs (96 to 161 atoms): 104 to 306 s each on 16 vCPUs (AMD EPYC, Intel Xeon).", "r²SCAN single point in our DFT code (96 atoms): 521 s on 16 vCPUs (Intel Xeon).", "r²SCAN single point in our DFT code, 2 runs (161 to 216 atoms): 117 to 179 s each on 60 vCPUs (AMD EPYC).", "r²SCAN relaxation in our DFT code (216 atoms): 215 s on 60 vCPUs (AMD EPYC)."]}